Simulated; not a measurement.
{"material": "amorphous SiO₂", "defect": "Os in place of Si", "method": "These results are calculated by density functional theory, in the hybrid HSE06 unless a key names another functional. The film is modelled by 6 periodic cells, with no surface, which were chosen from 12 for a low energy, a wide gap and few dangling bonds. First the learned potential PET-MAD-S 1.6 quenched them from the melt at about 80 K/ps, with springs to keep hot anions from pairing. r²SCAN then aged each by keeping whichever of over 100 local disturbances lowered it, and r²SCAN+rVV10 relaxed it to zero stress. Plain r²SCAN then relaxed its atoms once more. Each site is a random Si atom of a cell. The film only relaxes about the defect, and isn't melted or annealed with it, so an impurity that was there during growth may be bonded otherwise. Our plane-wave PAW DFT code relaxed each charge at fixed volume and spin, first in r²SCAN (500 eV) from distorted starts and from the neighbouring charges' structures, and then in HSE06 (450 eV) from the best of those, at the k-point (¼, ¼, ¼), with Γ too for the band edges. Spin–orbit coupling and zero-point motion are left out. Charged cells have Kumagai and Oba's correction, and vertical levels that of Gake et al., both in our own code, with the film's dielectric constants from perturbation theory in r²SCAN, at Γ in one to three of its cells.", "known_error": "In our tests, mostly on vacancies, H and main-group guests in oxides and nitrides, a site's thermodynamic level in HSE06 moved by 0.05 eV in VASP at the same structures (root mean square), by 0.2 in a cell four times as large, and by 0.2 with 60% more starts, which moved a mean of six sites by 0.1. Most hardly moved, and a few by 1 eV or more. Those starts moved HSE06's vertical levels by 0.4 eV, and formation energies in both HSE06 and r²SCAN by 0.2, apart from two sites in Si₃N₄. Where we compared them, HSE06's gaps of such cells lay from about 1.5 eV under measured ones (SiO₂ and AlN) to about 1 over (Nb₂O₅), so whether a level near an edge is in a real film's gap isn't settled.", "check_against_measurements": "In HSE06, eleven vertical levels in amorphous oxides were 0.9 eV from measured absorption, photoemission and detrapping energies (root mean square), which misses our bar of 0.6, though an absorption also has the attraction that these leave out. The error in a change was 1.2 eV, against 2.1 for predicting none. HSE06's thermodynamic levels in two silicate glasses failed against redox potentials in melts: under 80% of pairs were in order, and changes were worse than predicting none. A melt compensates each charge and these cells don't, and the errors follow the defect's charge, by about 1 eV for each unit.", "warnings": ["Some of these results are doubtful; see the notes after them."], "definitions": "A level is the Fermi level at which two relaxed charges are equal in energy, whatever barrier lies between them. A vertical level keeps the atoms of its first charge, and has no attraction between electron and hole. Each method's edges are its own highest filled and lowest empty levels of the same cell with nothing added. They can be tail states, and they and the film's own traps can lie on the miscoordinated atoms that a fast quench leaves. U is the level at which a charge gains an electron less that at which it loses one. It is given only at sites where every carrier is on or beside the defect, and the spin on the Os changes in both steps with no bond between anions made or broken, so its mean needn't be the difference of the mean levels. A carrier counts as spread if under about half of it lies in a sphere of 15 atoms' volume. So small a cell can't hold a shallow, hydrogen-like state. A state with no unpaired electron is spin-restricted. Each method has its own state of each charge, which is the lowest that it found, except that one with a spread carrier has to be 0.7 eV lower to count, and one with a carrier trapped elsewhere 0.5 eV. Charges that weren't tried can be lower, as the film itself can trap further carriers. A bond is any contact within 0.45 Å of the covalent radii's sum that no third atom bridges at over 80°. Formation energies have the Fermi level at the method's own valence edge, and exchange atoms with hcp Os and Si. They leave out what the glass itself gained, where undoing the defect shows a gain. If the Os held all the change, its formal valence would be the charge plus 4.", "charges_tried": ["+2", "+1", "0", "−1", "−2"], "sites": 6, "levels": [{"charges": "+2/+1", "above_valence_edge_in_hse06_ev": {"mean": 0.61, "standard_deviation": 0.13, "sites": 6}, "below_conduction_edge_in_hse06_ev": {"mean": 6.88, "standard_deviation": 0.12, "sites": 6}, "above_valence_edge_by_site_in_hse06_ev": [0.71, 0.65, 0.42, 0.76, 0.6, 0.51], "above_valence_edge_in_r2scan_ev": {"mean": -0.07, "standard_deviation": 0.12, "sites": 6}}, {"charges": "+1/0", "above_valence_edge_in_hse06_ev": {"mean": 2.73, "standard_deviation": 0.28, "sites": 6}, "below_conduction_edge_in_hse06_ev": {"mean": 4.76, "standard_deviation": 0.31, "sites": 6}, "above_valence_edge_by_site_in_hse06_ev": [2.38, 2.81, 2.39, 2.92, 3.06, 2.81], "above_valence_edge_in_r2scan_ev": {"mean": 1.98, "standard_deviation": 0.27, "sites": 6}}, {"charges": "0/−1", "above_valence_edge_in_hse06_ev": {"mean": 4.5, "standard_deviation": 0.2, "sites": 6}, "below_conduction_edge_in_hse06_ev": {"mean": 3.0, "standard_deviation": 0.24, "sites": 6}, "above_valence_edge_by_site_in_hse06_ev": [4.2, 4.5, 4.49, 4.46, 4.83, 4.49], "above_valence_edge_in_r2scan_ev": {"mean": 3.72, "standard_deviation": 0.15, "sites": 6}}, {"charges": "−1/−2", "above_valence_edge_in_hse06_ev": {"mean": 7.07, "standard_deviation": 1.0, "sites": 6}, "below_conduction_edge_in_hse06_ev": {"mean": 0.42, "standard_deviation": 0.97, "sites": 6}, "above_valence_edge_by_site_in_hse06_ev": [8.96, 6.3, 7.39, 6.48, 6.6, 6.72], "above_valence_edge_in_r2scan_ev": {"mean": 6.15, "standard_deviation": 1.01, "sites": 6}, "notes_on_hse06": ["At 1 of the 6 sites it lies above the conduction edge, so charge −2 is at best metastable."]}], "vertical_levels": [{"from_charge": "+2", "to_charge": "+1", "above_valence_edge_in_hse06_ev": {"mean": 1.93, "standard_deviation": 0.38, "sites": 6}, "below_conduction_edge_in_hse06_ev": {"mean": 5.56, "standard_deviation": 0.39, "sites": 6}, "above_valence_edge_by_site_in_hse06_ev": [1.95, 1.73, 1.58, 2.66, 1.91, 1.76]}, {"from_charge": "+1", "to_charge": "+2", "above_valence_edge_in_hse06_ev": {"mean": -0.7, "standard_deviation": 0.17, "sites": 6}, "below_conduction_edge_in_hse06_ev": {"mean": 8.19, "standard_deviation": 0.16, "sites": 6}, "above_valence_edge_by_site_in_hse06_ev": [-0.68, -0.44, -0.95, -0.77, -0.66, -0.68], "notes_on_hse06": ["At all 6 sites it lies within the valence band."]}, {"from_charge": "+1", "to_charge": "0", "above_valence_edge_in_hse06_ev": {"mean": 3.9, "standard_deviation": 0.21, "sites": 6}, "below_conduction_edge_in_hse06_ev": {"mean": 3.59, "standard_deviation": 0.25, "sites": 6}, "above_valence_edge_by_site_in_hse06_ev": [3.53, 3.95, 3.77, 4.06, 4.07, 4.03]}, {"from_charge": "0", "to_charge": "+1", "above_valence_edge_in_hse06_ev": {"mean": 1.45, "standard_deviation": 0.33, "sites": 6}, "below_conduction_edge_in_hse06_ev": {"mean": 6.04, "standard_deviation": 0.36, "sites": 6}, "above_valence_edge_by_site_in_hse06_ev": [1.19, 1.42, 1.15, 1.45, 2.08, 1.43]}, {"from_charge": "0", "to_charge": "−1", "above_valence_edge_in_hse06_ev": {"mean": 6.02, "standard_deviation": 0.31, "sites": 6}, "below_conduction_edge_in_hse06_ev": {"mean": 1.47, "standard_deviation": 0.35, "sites": 6}, "above_valence_edge_by_site_in_hse06_ev": [5.53, 5.99, 5.96, 6.3, 6.41, 5.96]}, {"from_charge": "−1", "to_charge": "0", "above_valence_edge_in_hse06_ev": {"mean": 3.21, "standard_deviation": 0.09, "sites": 6}, "below_conduction_edge_in_hse06_ev": {"mean": 4.28, "standard_deviation": 0.1, "sites": 6}, "above_valence_edge_by_site_in_hse06_ev": [3.18, 3.26, 3.27, 3.04, 3.25, 3.28]}, {"from_charge": "−1", "to_charge": "−2", "above_valence_edge_in_hse06_ev": {"mean": 8.52, "standard_deviation": 0.14, "sites": 5}, "below_conduction_edge_in_hse06_ev": {"mean": -1.04, "standard_deviation": 0.14, "sites": 5}, "above_valence_edge_by_site_in_hse06_ev": [null, 8.52, 8.62, 8.29, 8.55, 8.62], "notes_on_hse06": ["At 1 of the 6 sites there is no value, as a carrier lay away from the defect, the orbital nearest the gap wasn't the defect's, the changed state wasn't found on it, or a calculation failed. The mean leaves such sites out.", "At 5 of the 6 sites it lies within the conduction band."]}, {"from_charge": "−2", "to_charge": "−1", "above_valence_edge_in_hse06_ev": {"mean": 5.2, "standard_deviation": 0.75, "sites": 6}, "below_conduction_edge_in_hse06_ev": {"mean": 2.3, "standard_deviation": 0.73, "sites": 6}, "above_valence_edge_by_site_in_hse06_ev": [6.36, 4.59, 5.9, 4.6, 4.75, 4.96]}], "u_by_charge_in_hse06_ev": {"+1": {"mean": 2.12, "standard_deviation": 0.27, "sites": 6}, "0": {"mean": 1.77, "standard_deviation": 0.19, "sites": 6}, "−1": {"mean": 2.58, "standard_deviation": 1.15, "sites": 6}}, "states_in_hse06": [{"charge": "+2", "sites_by_where_its_carriers_lie": {"on or beside the defect": 6}, "sites_where_it_is_the_lowest_of_the_charges_tried_somewhere_in_the_gap": 6, "sites_by_unpaired_electrons": {"2": 6}, "sites_by_element_with_most_spin": {"Os": 6}, "spin_on_the_added_Os_where_the_state_has_unpaired_electrons": {"mean": 1.17, "standard_deviation": 0.04, "sites": 6}, "bonds_of_the_added_Os": {"O": {"mean_number": 4.7, "mean_length_angstrom": 1.85}}, "formation_energy_in_r2scan_ev": {"mean": 6.83, "standard_deviation": 0.51, "sites": 6}}, {"charge": "+1", "sites_by_where_its_carriers_lie": {"on or beside the defect": 6}, "sites_where_it_is_the_lowest_of_the_charges_tried_somewhere_in_the_gap": 6, "sites_by_unpaired_electrons": {"1": 5, "3": 1}, "sites_by_element_with_most_spin": {"Os": 6}, "spin_on_the_added_Os_where_the_state_has_unpaired_electrons": {"mean": 0.88, "standard_deviation": 0.52, "sites": 6}, "bonds_of_the_added_Os": {"O": {"mean_number": 4.5, "mean_length_angstrom": 1.88}}, "formation_energy_in_r2scan_ev": {"mean": 6.77, "standard_deviation": 0.48, "sites": 6}}, {"charge": "0", "sites_by_where_its_carriers_lie": {"on or beside the defect": 6}, "sites_where_it_is_the_lowest_of_the_charges_tried_somewhere_in_the_gap": 6, "sites_by_unpaired_electrons": {"2": 6}, "sites_by_element_with_most_spin": {"Os": 6}, "spin_on_the_added_Os_where_the_state_has_unpaired_electrons": {"mean": 1.42, "standard_deviation": 0.02, "sites": 6}, "bonds_of_the_added_Os": {"O": {"mean_number": 4.3, "mean_length_angstrom": 1.91}}, "formation_energy_in_r2scan_ev": {"mean": 8.75, "standard_deviation": 0.46, "sites": 6}}, {"charge": "−1", "sites_by_where_its_carriers_lie": {"on or beside the defect": 6}, "sites_where_it_is_the_lowest_of_the_charges_tried_somewhere_in_the_gap": 6, "sites_by_unpaired_electrons": {"3": 6}, "sites_by_element_with_most_spin": {"Os": 6}, "spin_on_the_added_Os_where_the_state_has_unpaired_electrons": {"mean": 2.27, "standard_deviation": 0.02, "sites": 6}, "bonds_of_the_added_Os": {"O": {"mean_number": 4.0, "mean_length_angstrom": 1.94}}, "formation_energy_in_r2scan_ev": {"mean": 12.46, "standard_deviation": 0.52, "sites": 6}}, {"charge": "−2", "sites_by_where_its_carriers_lie": {"on or beside the defect": 6}, "sites_where_it_is_the_lowest_of_the_charges_tried_somewhere_in_the_gap": 5, "sites_by_unpaired_electrons": {"2": 5, "4": 1}, "sites_by_element_with_most_spin": {"Os": 6}, "spin_on_the_added_Os_where_the_state_has_unpaired_electrons": {"mean": 1.81, "standard_deviation": 0.65, "sites": 6}, "bonds_of_the_added_Os": {"O": {"mean_number": 4.0, "mean_length_angstrom": 2.0}, "Si": {"mean_number": 0.3, "mean_length_angstrom": 2.37}}, "formation_energy_in_r2scan_ev": {"mean": 18.62, "standard_deviation": 0.73, "sites": 6}}], "film": {"cells": 6, "atoms_in_a_cell": {"O": 72, "Si": 36}, "atoms_of_all_its_cells_by_number_of_bonds_in_r2scan": {"O": {"2": 432}, "Si": {"4": 216}}, "density_in_r2scan_rvv10_g_per_cm3": 2.26, "static_dielectric_constant_in_r2scan": 3.8, "electronic_dielectric_constant_in_r2scan": 2.14, "gap_in_hse06_ev": 7.49, "gap_in_r2scan_ev": 6.37, "cells_found_to_trap_one_hole_stably_with_nothing_added_in_hse06": "2 of 6", "cells_found_to_trap_one_electron_stably_with_nothing_added_in_hse06": "1 of 6"}, "notes_on_the_results": {"warnings": ["HSE06 often shares a hole between two O in silica, as at five of our six sites of Al there, where spin resonance finds it on one."]}, "run_times": ["a batch of r²SCAN relaxations in our DFT code, 145 runs (108 atoms): 15 to 1,053 s each on 16 vCPUs (AMD EPYC, Intel Xeon).", "a batch of r²SCAN single points in our DFT code, 6 runs (108 atoms): 9 to 12 s each on 16 vCPUs (AMD EPYC).", "a batch of HSE06 relaxations in our DFT code, 44 runs (108 atoms): 73 to 1,383 s each on 16 vCPUs (AMD EPYC).", "a batch of HSE06 single points in our DFT code, 12 runs (108 atoms): 28 to 1,887 s each on 16 vCPUs (AMD EPYC)."]}